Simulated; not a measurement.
{"formula": "BeZnSi2As4", "space_group": "I-4", "property": "point defect", "of": {"defect": "Be on Zn's site"}, "method": {"name": "r²SCAN supercell at one k-point, searched from several starting structures in PBEsol, corrected for its size, and set against HSE06's band edges", "program": "VASP 6.6.1, with our DFT code for the band edges and the permittivity, and pydefect 0.10.1 for the correction", "known_error": "This sort of defect wasn't checked systematically, but donors' levels deeper than 0.1 eV were 0.4 eV from measured ones on average, and anion vacancies' 0.6 eV; formation energies were 0.5 eV off for Schottky and Frenkel pairs, nearly all in halides, and a like calculation of neutral oxygen vacancies was 0.8 eV off."}, "notes": ["Charges from +2 to −2 were calculated, in a supercell of 48 atoms whose images lie 10.2 Å apart. There, at one mean-value k-point, away from Γ, VASP relaxed 14 defect structures with PBEsol, and then, with r²SCAN, the best at each charge that the defect held. A relaxation stops, often at its first step in the second functional, once it is predicted to gain under 4 meV more in the first or 8 meV in the second, and that gain is counted. One that runs out of steps may have up to 50 meV left. The size correction (after Kumagai and Oba) uses a static permittivity of 11.5 to 11.7 by axis.", "An electron that might trap itself beside it wasn't sought. Only the nearest neighbours are listed, so longer bonds may be left out.", "The remaining notes are on the crystal's structure and ground state.", "The gap in r²SCAN is typically 20 to 30% too narrow, by our tests."], "structure": {"cell": {"a": 5.464, "c": 10.814}, "sites": [["Be", "2a", 0, 0, 0], ["Zn", "2c", 0, 0.5, 0.25], ["Si", "2b", 0, 0, 0.5], ["Si", "2d", 0, 0.5, 0.75], ["As", "8g", 0.2374, 0.248, 0.8802]], "relaxed_in": "r²SCAN", "starting_structure": "a calculated one from the Open Quantum Materials Database"}, "values": {"host_band_gap_eV": 1.76, "stable_charges": [0], "transition_levels": [], "formation_energy_with_fermi_level_at_valence_band_top_eV": {"0": -0.01}, "formation_energy_with_fermi_level_in_mid_gap_eV": -0.01, "growth_for_these_energies": {"favours_the_defect": "most", "chemical_potentials_from_elements_at_0_K_eV": {"Be": -0.07, "Zn": 0.0}, "in_equilibrium_with": ["the phases into which the crystal would decompose, in its place", "solid BeSiAs₂ from the Materials Project", "solid ZnSiAs₂ from the Materials Project"]}}, "ground_state": {"method": "r²SCAN", "program": "our DFT code", "energy_above_hull_meV_per_atom": 10, "magnetic_order": "none"}, "notes_on_the_results": {"notes": ["Aligned by the mean electrostatic potential, HSE06's valence-band top lies 0.23 eV below r²SCAN's, and its conduction-band bottom 0.12 eV above r²SCAN's, whose gap is 1.42 eV with the supercell's settings. Unless it is said below, a deep level stays put while those edges move, so its depth changes by that edge's shift.", "The defect is neutral at every Fermi level, with no level in the gap.", "At a charge of 0, it has 4 As at 2.29 Å, where Zn had 4 As at 2.42 Å.", "These energies put the crystal 10 meV per atom above its competing phases of other formulas, which is within the functional's error, so it is taken as level with them, which narrows the chemical potentials' range or fixes them.", "When neutral it costs about nothing, so it mixes freely with the host."]}, "run_times": {"this_property": ["Our DFT code, r²SCAN single point (8 atoms, 75 k-points): 8 s on 4 vCPUs (AMD EPYC).", "Our DFT code, HSE06 single point with band energies (8 atoms, 5×5×5 k-mesh, bands at 4 k-points): 80 s on 16 vCPUs (AMD EPYC).", "Our DFT code, r²SCAN single point with band energies (8 atoms, 128 k-points, bands at 4 k-points): 11 s on 4 vCPUs (AMD EPYC).", "Our DFT code, r²SCAN DFPT Γ-point phonons, permittivity and Born charges with their ground state (8 atoms, 128 k-points, 432-point k-mesh for the density and further k-points of its own for the field's response): 55 s on 16 vCPUs (AMD EPYC).", "pydefect, finite-size charge corrections, 11 runs: 2 to 3 s each on 4 vCPUs (AMD EPYC), summing to 32 s.", "Its runs, timed or not, include those on the perfect crystal, and any on an element, but not those behind its hull of competing phases."]}}